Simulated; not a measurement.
{"formula": "CaTa2O6", "space_group": "Pm-3", "property": "phonon spectrum", "method": {"name": "harmonic phonons by finite displacements in r²SCAN", "program": "Our DFT code for the forces and phonopy 4.13 for the interpolation, with our own scripts for the force constants and sums", "known_error": "In our tests of r²SCAN, 11 of 136 crystals with a measured structure had an imaginary mode, and in 7 crystals whose lowest mode was at 20i to 73i cm⁻¹, VASP's lay within 9 cm⁻¹ of it."}, "notes": ["The force constants are from frozen waves at 4 distinct wavevectors, on a superlattice that is at least 15 Å across.", "The LO–TO splitting is from Born charges and ε∞ found by perturbation theory in our DFT code with r²SCAN.", "The zone's boundary is listed only where a wave doubles the cell.", "The dispersion's lines are in the reciprocal axes of the conventional cell, and run from Γ up to the wave that doubles the primitive cell. A point with * is interpolated, which is least sure for the lowest branches, and can make a real mode imaginary. At ζ = 0 the longitudinal modes have their shift for that direction. Only the lowest and the highest modes are listed, and … stands for the rest.", "A negative frequency is an imaginary one.", "The values leave out spin–orbit coupling.", "The remaining notes are on the crystal's structure and ground state.", "A real form can lie above another if it is made at high pressure or temperature. DFT can also misrank two forms, as r²SCAN puts rutile above anatase, and hcp Co above bcc.", "The gap in r²SCAN is typically 20 to 30% too narrow, by our tests.", "With spin–orbit coupling a gap in r²SCAN is usually too narrow, so it needn't be nearer the real one than the gap without."], "caution": "Some of these results are doubtful; see the notes after them.", "values": {"has_imaginary_modes": true, "most_imaginary_frequency_cm-1": -87, "most_imaginary_at": "Γ", "highest_frequency_cm-1": 963, "optical_frequencies_at_gamma_cm-1": [-87, -87, -87, -77, -77, -77, 41, 41, 55, 55, 55, 60, 62, 62, 64, 64, 64, 113, 113, 113, 130, 130, 130, 134, 134, 134, 157, 157, 157, 179, 184, 184, 184, 190, 190, 190, 207, 207, 223, 223, 223, 235, 265, 265, 265, 269, 269, 289, 289, 289, 294, 294, 294, 301, 301, 301, 324, 324, 324, 335, 340, 340, 340, 357, 357, 357, 376, 376, 376, 381, 381, 381, 411, 428, 428, 444, 444, 444, 447, 492, 492, 518, 519, 519, 544, 544, 544, 551, 551, 551, 572, 572, 572, 628, 628, 648, 648, 648, 887, 887, 887, 930, 930, 930, 963], "frequencies_at_zone_boundary_cm-1": {"X": [-75, -72, -55, -55, 26, 40, 47, 56, 58, 60, 62, 62, 64, 68, 76, 79, 84, 87, 96, 102, 105, 131, 137, 142, 144, 146, 147, 155, 164, 170, 170, 177, 179, 195, 196, 197, 200, 213, 221, 225, 228, 232, 237, 240, 249, 256, 259, 260, 264, 276, 279, 281, 281, 289, 290, 299, 302, 302, 307, 316, 322, 324, 331, 332, 338, 344, 349, 353, 354, 365, 372, 372, 409, 416, 418, 418, 422, 427, 429, 430, 438, 470, 482, 491, 530, 530, 539, 541, 557, 558, 564, 565, 593, 596, 615, 616, 628, 628, 636, 641, 860, 878, 905, 908, 911, 913, 944, 948], "R": [-62, -62, -62, -22, -22, -22, 49, 49, 49, 55, 78, 78, 105, 105, 105, 113, 113, 116, 116, 116, 156, 156, 156, 161, 166, 166, 166, 182, 182, 182, 204, 204, 207, 207, 207, 212, 212, 212, 226, 226, 226, 231, 231, 232, 232, 232, 254, 254, 256, 256, 263, 263, 263, 280, 280, 280, 289, 289, 289, 289, 346, 346, 346, 349, 349, 349, 373, 373, 392, 392, 392, 396, 396, 396, 396, 396, 420, 424, 424, 424, 424, 472, 472, 472, 593, 593, 593, 595, 595, 595, 605, 605, 607, 607, 611, 611, 611, 615, 615, 615, 900, 906, 906, 906, 915, 915, 915, 920], "M": [-60, -59, -55, -53, -36, 36, 52, 53, 69, 71, 74, 75, 84, 85, 93, 96, 98, 117, 120, 121, 138, 145, 151, 154, 156, 157, 164, 167, 172, 172, 182, 185, 187, 192, 195, 213, 213, 221, 222, 238, 240, 241, 242, 247, 248, 250, 251, 253, 261, 272, 275, 277, 283, 287, 295, 297, 299, 300, 301, 305, 305, 305, 312, 327, 329, 335, 335, 372, 380, 382, 383, 399, 400, 408, 412, 418, 421, 423, 424, 428, 431, 476, 479, 480, 541, 550, 550, 558, 586, 593, 594, 600, 604, 610, 615, 615, 620, 621, 624, 631, 881, 889, 893, 900, 923, 927, 930, 933]}, "dispersion_cm-1": {"(ζ, 0, 0)": {"ζ = 0": [-87, -87, -80, -77, -77, 0, 0, 0, 41, 41, 55, 55, 55, 60, 62, 62, 62, 64, 64, 64, 113, 113, 116, 130, 130, 130, 134, 134, 157, 157, 157, "…", 844, 887, 887, 889, 930, 930, 930, 963], "ζ = 1/4*": [-78, -78, -75, -66, -63, -20, 36, 36, 55, 57, 59, 62, 62, 62, 64, 66, "…", 892, 926, 926, 934, 959], "ζ = 1/2": [-75, -72, -55, -55, 26, 40, 47, 56, 58, 60, 62, 63, 64, 68, 76, "…", 908, 911, 913, 944, 948]}, "(ζ, ζ, 0)": {"ζ = 0": [-87, -87, -80, -77, -77, 0, 0, 0, 41, 41, 55, 55, 55, 60, 62, 62, 62, 64, 64, 64, 113, 113, 116, 130, 130, 130, 134, 134, 157, 157, 157, "…", 844, 887, 887, 889, 930, 930, 930, 963], "ζ = 1/4*": [-77, -69, -65, -60, -51, -21, 31, 45, 47, 58, 62, 64, 65, 78, 78, "…", 896, 923, 930, 930, 955], "ζ = 1/2": [-60, -59, -55, -53, -36, 36, 52, 53, 69, 71, 74, 75, 84, 85, 93, "…", 900, 923, 927, 929, 933]}, "(ζ, ζ, ζ)": {"ζ = 0": [-87, -87, -80, -77, -77, 0, 0, 0, 41, 41, 55, 55, 55, 60, 62, 62, 62, 64, 64, 64, 113, 113, 116, 130, 130, 130, 134, 134, 157, 157, 157, "…", 844, 887, 887, 889, 930, 930, 930, 963], "ζ = 1/4*": [-71, -62, -62, -56, -56, 7, 39, 39, 53, 59, 59, 94, 94, 96, 101, 101, 104, 111, 111, 116, 126, 131, 131, "…", 853, 892, 892, 894, 927, 927, 927, 951], "ζ = 1/2": [-62, -62, -62, -22, -22, -22, 49, 49, 49, 55, 78, 78, 105, 105, 105, 113, 113, 116, 116, 116, 156, 156, 156, 161, 166, 166, 166, 182, 182, 182, 204, 204, 207, 207, 207, 212, 212, 212, "…", 615, 615, 615, 900, 906, 906, 906, 915, 915, 915, 920]}}, "density_of_states": {"bin_width_cm-1": 50, "percent_of_modes": [2, 8, 8, 9, 10, 11, 9, 6, 7, 3, 2, 7, 6, 0, 0, 0, 0, 3, 4, 0], "percent_imaginary": 5.0}, "mean_frequency_cm-1": null, "zero_point_energy_meV_per_atom": null, "vibrational_entropy_J_per_K_mol_atoms": null, "isochoric_heat_capacity_J_per_K_mol_atoms": null}, "structure": {"cell": {"a": 7.781}, "sites": [["Ca", "1a", 0, 0, 0], ["Ca", "3c", 0, 0.5, 0.5], ["Ta", "8i", 0.2508, 0.2508, 0.2508], ["O", "12j", 0, 0.2226, 0.2747], ["O", "12k", 0.5, 0.2895, 0.2173]], "relaxed_in": "r²SCAN", "starting_structure": "a calculated one from the Materials Project"}, "ground_state": {"method": "r²SCAN", "program": "our DFT code", "energy_above_hull_meV_per_atom": 87, "magnetic_order": "none"}, "notes_on_the_results": {"notes": ["There are imaginary modes at 4 of the 4 wavevectors that were calculated. The lowest calculated mode is 87i cm⁻¹ at Γ. It has 52% of its kinetic energy on Ca and 40% on O. Ca moves furthest. So the crystal would distort at 0 K, unless zero-point motion prevents it. Heat can make such a structure stable, which harmonic phonons can't show.", "The optical frequencies at Γ are without the shift of the longitudinal modes, which takes none above the highest.", "The sums over the modes don't count as values, since they need every mode to be real. With every imaginary mode, which is 5.0% of all, taken as a real one of the same size, the sums over the zone give a mean frequency of 338 cm⁻¹, a zero-point energy of 62.8 meV per atom, and at 298 K an entropy of 23.1 and a heat capacity of 19.5 J/(K·mol of atoms). The lowest gap in the spectrum runs from 492 to 518 cm⁻¹.", "The remaining notes are on the crystal's structure and ground state.", "The crystal lies 87 meV per atom above another structure of this formula, a measured one (COD 9012587) in space group Pnma.", "The ground state's band edges weren't searched for again with spin–orbit coupling, so its gap with that may be too wide."]}, "run_times": {"this_property": ["Our DFT code, r²SCAN single point (36 atoms, 32 k-points): 21 s on 4 vCPUs (AMD EPYC).", "Our DFT code, r²SCAN single point, 48 runs: from 17 s (36 atoms, 32 k-points) to 43 s (72 atoms, 16 k-points) on 16 vCPUs (AMD EPYC), summing to 24 min.", "Our DFT code, r²SCAN DFPT permittivity and Born charges with their ground state (36 atoms, 32 k-points, further k-points of its own for the field's response): 22 s on 16 vCPUs (AMD EPYC).", "phonopy, phonon spectrum and thermal properties from given force constants (36 atoms): 5 s on 4 vCPUs (AMD EPYC).", "phonopy, phonon density of states from given force constants (36 atoms): 2 s on 4 vCPUs (AMD EPYC).", "phonopy, phonon dispersion from given force constants (36 atoms): 2 s on 4 vCPUs (AMD EPYC).", "Together these used 6.5 vCPU-hours."]}}